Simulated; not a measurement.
{"formula": "C14H20CaO2", "space_group": "Fdd2", "property": "spin–orbit splittings at the band edges", "method": {"name": "r²SCAN with spin–orbit coupling", "program": "dft", "known_error": "In our tests on 11 semiconductors with no atom heavier than tellurium, r²SCAN's split-off energies were typically 5% under the measured ones (in Carrier and Wei, arXiv:cond-mat/0403409), while its gaps are usually too narrow, and its spin splittings have had only one test against measurement (Sakano et al., arXiv:1205.3005)."}, "notes": ["The bands, and so the gap, were made self-consistent with spin–orbit coupling, with no atom moved.", "Coordinates of k are in the reciprocal axes of the conventional cell.", "The remaining notes are on the crystal's structure and ground state.", "In a crystal of molecules, the gap in r²SCAN+rVV10 was typically 35 to 45% narrower than by G₀W₀ in our tests."], "values": {"r²SCAN_gap_without_the_coupling_eV": 4.23, "r²SCAN_gap_with_the_coupling_eV": 4.23, "valence_top_at": "near k = (0.83, 0.06, 0.06)", "conduction_bottom_at": "Γ", "valence_spin_splitting_meV": 0, "conduction_spin_splitting_meV": 0, "conduction_spin_splitting_coefficient_α_eV_Å": "under 0.05"}, "structure": {"cell": {"a": 13.443, "b": 21.622, "c": 8.993}, "sites": [["Ca", "8a", 0, 0, 0.0067], ["H", "16b", 0.0112, 0.2666, 0.1728], ["H", "16b", 0.0635, 0.3166, 0.437], ["H", "16b", 0.0368, 0.0528, 0.5545], ["H", "16b", 0.0666, 0.3392, 0.0051], ["H", "16b", 0.0854, 0.3757, 0.6792], ["H", "16b", 0.0744, 0.1497, 0.1684], ["H", "16b", 0.0882, 0.1428, 0.7039], ["H", "16b", 0.1149, 0.499, 0.1481], ["H", "16b", 0.0903, 0.4796, 0.8426], ["H", "16b", 0.1119, 0.1271, 0.8959], ["C", "16b", 0.0425, 0.0226, 0.6521], ["C", "16b", 0.0509, 0.2438, 0.2617], ["C", "16b", 0.0787, 0.27, 0.3999], ["C", "16b", 0.0837, 0.1819, 0.2593], ["C", "16b", 0.1182, 0.4193, 0.6459], ["C", "16b", 0.1098, 0.1074, 0.7843], ["C", "16b", 0.1214, 0.4738, 0.7326], ["O", "16b", 0.0374, 0.0589, 0.7848]], "relaxed_in": "r²SCAN+rVV10", "starting_structure": "a measured one from the Crystallography Open Database"}, "ground_state": {"method": "r²SCAN+rVV10", "program": "dft", "energy_above_hull_meV_per_atom": 217, "magnetic_order": "none"}, "notes_on_the_results": {"notes": ["Without the coupling, neither edge is a threefold level that lies clear of the other bands, so no split-off energy is given.", "Spins at the valence edge: the band's two branches lie within 1 meV of each other. The edge lies 0.089 Å⁻¹ from the zone-boundary point k = (1, 0, 0), where time reversal makes them meet, and 1.6 meV higher than the band there. That is more than the splitting, so the edge has been moved by something else, and no linear coefficient describes it.", "Spins at the conduction edge: the band's two branches lie within 1 meV of each other. Near Γ they have no splitting that is linear in k, or one with a coefficient under 0.05 eV Å.", "The remaining notes are on the crystal's structure and ground state.", "Its volume ends 7% smaller than in the measured structure from which it began. The calculation leaves out thermal and zero-point expansion."]}, "run_times": {"this_property": ["r²SCAN single point, 2 runs (74 atoms): 9 s (16 k-points) and 27 s (63 k-points) on 16 vCPUs (Intel Xeon).", "r²SCAN single point with band energies, 2 runs (74 atoms, 16 k-points): 21 s (bands at 16 k-points) and 59 s (bands at 41 k-points) on 16 vCPUs (Intel Xeon).", "r²SCAN+SOC single point with band energies (74 atoms, 16 k-points, with a search for the band edges over many further k-points): 1.9 min on 16 vCPUs (Intel Xeon).", "Together these used 61 vCPU-minutes."]}}